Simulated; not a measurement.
{"formula": "K2Tl3InBr6", "space_group": "C2/m", "property": "spin–orbit splittings at the band edges", "method": {"name": "r²SCAN with spin–orbit coupling", "program": "dft", "known_error": "In our tests on 11 semiconductors with no atom heavier than tellurium, r²SCAN's split-off energies were typically 5% under the measured ones (in Carrier and Wei, arXiv:cond-mat/0403409), while its gaps are usually too narrow, and its spin splittings have had only one test against measurement (Sakano et al., arXiv:1205.3005)."}, "notes": ["The bands, and so the gap, were made self-consistent with spin–orbit coupling, with no atom moved.", "The crystal has an inversion, which with time reversal keeps every level twofold, so no band's spins are split.", "Coordinates of k are in the reciprocal axes of the conventional cell.", "The remaining notes are on the crystal's structure and ground state.", "Without spin–orbit coupling, the gap in r²SCAN+rVV10 of a halide of Tl or Pb is typically about 10% too narrow.", "With spin–orbit coupling a gap in r²SCAN+rVV10 is usually too narrow, so it needn't be nearer the real one than the gap without."], "structure": {"cell": {"a": 20.283, "b": 4.631, "c": 9.337, "beta": 103.44}, "sites": [["K", "4i", 0.3331, 0, 0.1658], ["Tl", "2a", 0, 0, 0], ["Tl", "4i", 0.3339, 0, 0.6663], ["In", "2c", 0, 0, 0.5], ["Br", "4i", 0.167, 0, 0.5897], ["Br", "4i", 0.1682, 0, 0.0806], ["Br", "4i", 0.4971, 0, 0.2504]], "relaxed_in": "r²SCAN+rVV10", "starting_structure": "a calculated one from the Alexandria database"}, "values": {"r²SCAN_gap_without_the_coupling_eV": 2.44, "r²SCAN_gap_with_the_coupling_eV": 2.29, "valence_top_at": "near k = (0.17, 0.5, 0)", "conduction_bottom_at": "zone-boundary point k = (0.5, 0.5, 0)", "valence_spin_splitting_meV": 0, "valence_spin_splitting_coefficient_α_eV_Å": 0, "conduction_spin_splitting_meV": 0, "conduction_spin_splitting_coefficient_α_eV_Å": 0}, "ground_state": {"method": "r²SCAN+rVV10", "program": "dft", "energy_above_hull_meV_per_atom": 31, "magnetic_order": "none"}, "notes_on_the_results": {"notes": ["Without the coupling, neither edge is a threefold level that lies clear of the other bands, so no split-off energy is given."]}, "run_times": {"this_property": ["r²SCAN single point, 2 runs (12 atoms): 11 s (24 k-points) and 25 s (96 k-points) on 4 vCPUs (Intel Xeon).", "r²SCAN single point with band energies, 2 runs (12 atoms, 24 k-points): 3 s (bands at 41 k-points) and 14 s (bands at 75 k-points) on 16 vCPUs.", "r²SCAN single point with band energies (12 atoms, 24 k-points, bands at 15 k-points): 19 s on 4 vCPUs (Intel Xeon).", "r²SCAN+SOC single point with band energies (12 atoms, 24 k-points, with a search for the band edges over many further k-points): 7 s on 16 vCPUs (AMD EPYC).", "Together these used 10 vCPU-minutes."]}}